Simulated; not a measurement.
{"material": "amorphous SiO₂/largely crystalline HfO₂ with an oxide layer of 50% Al and 50% B", "family": "dipole layers between amorphous silica and largely crystalline hafnia", "design": {"dopant": "Al", "codopant": "B", "share": 50}, "added_cations_1e14_per_cm2": {"Al": 3.63, "B": 3.63}, "method": "Learned potentials made this structure. NEP89 quenched the two films, and PET-MAD relaxed them, and then, with every mass set to 25 u, melted the middle of the stack at 5000 K, held it at 3200 K for 4.5 ps, cooled it to 1400 K in 9 ps and then to 100 K, and relaxed it. r²SCAN at 500 eV (PAW, Γ point, dipole correction) then relaxed it for up to 12 steps, towards 0.12 eV/Å. Atoms tagged 0 stayed where the potentials put them, and those tagged 2 moved as one body. The undoped stacks' and crystalline oxides' values were calculated beforehand in the DFT code, with the same PAW files. A threshold shift is the vacuum step of a blank, which is the same stack with a layer of HfO₂, less this stack's.", "check_against_measurements": "This method missed its check: for six elements, differences between mean shifts were 0.32 V off, where 0.25 was allowed and predicting no change gives 0.44. That supports a large change's direction, and not its size. The other quantities are unchecked. Measured with Al alone, in other stacks: +40 mV for each 10¹⁴/cm² (Suarez-Segovia et al., IEEE Electron Device Letters), and +0.12 V for 0.56 nm of its oxide (Zheng et al., IEEE Transactions on Electron Devices, 2022). No measured shift was compared for B.", "limits": "There is no silicon channel, gate metal or fixed charge, and the layer was put at the interface by hand. The potentials have no explicit long-range electrostatics. PET-MAD's energies favour large dipoles more than r²SCAN's do, so it probably exaggerates differences between layers. The slab's free faces can set its gap. The melt's height is fixed by an assumed volume for each oxide, which the added thickness mostly repeats.", "note": "This is one small glass. Its step scatters from glass to glass by 0.6 to 1.2 V, depending on the layer, so only the mean of many is a prediction. A state's shares are as the DFT code divides it among the atoms, and another division would give other shares.", "zero_of_the_shifts": "The blank only adds HfO₂ to HfO₂, which should shift nothing, yet its vacuum step lies 0.26 ± 0.05 V from that of the stack with no layer, for an unknown cause. So the zero of these shifts is unsure by about that much, and those from the blank were mostly more negative than the measured ones.", "threshold_shift_of_all_cells_V": {"mean": 0.003, "standard_error": 0.094, "cells": 128, "mean_from_the_stack_with_no_layer": 0.268}, "r2SCAN": {"vacuum_step_hafnia_less_silica_eV": -1.998, "slab_gap_eV": 4.11, "highest_filled_state_shares": {"O": 0.94, "Si": 0.01, "Hf": 0.0, "Al": 0.01, "B": 0.03}, "lowest_empty_state_shares": {"O": 0.41, "Si": 0.0, "Hf": 0.58, "Al": 0.0, "B": 0.0}, "threshold_shift_V": 1.202, "largest_force_left_eV_per_angstrom": 0.069, "dopants": {"Al": {"effective_coordination_number": 3.96, "oxygen_bond_angstrom": 1.776, "share_of_its_oxygens_on_Si": 0.27, "share_of_its_oxygens_on_Hf": 0.47}, "B": {"effective_coordination_number": 2.67, "oxygen_bond_angstrom": 1.341, "share_of_its_oxygens_on_Si": 0.09, "share_of_its_oxygens_on_Hf": 0.55}}, "Si_O_Si_bridges": 46, "oxygens_on_one_Si": 4, "O_O_bonds": 0}, "structure_from_the_learned_potentials": {"cell_angstrom": [10.5, 10.5, 29.0], "elements": "O Si O O Si O O O Si O O O Si Si O O Si O O Si Si Si O O O O O O O Si Si O O Si O Si Si O Si O O O O O O O Si O O Si O Si O Si O Si O O O Si O O O Si O O Si Si O O O O O O Hf O O Hf O Hf O Hf O O Hf O O O O O O Hf O O Hf Hf O O Hf O Hf O O O O O O Hf Hf Hf O Hf O Hf Hf O Hf O O O O Hf O O O Hf Hf O O Hf O O O Hf O O Hf O O O Hf O O O O O Al Al B O O O O O O B Al Al O O B O B O", "tags": "11101001111001111000000001101101110011010000100011111010011010010000101122212222121121212211212111112211211111222112112211221221122212111222122111111111111111111111", "positions_angstrom": [[10.3, 8.5, 12.666], [9.431, 9.844, 12.322], [5.94, 6.118, 9.333], [5.727, 4.44, 7.558], [2.73, 8.853, 13.72], [9.86, 3.636, 6.158], [4.069, 10.345, 7.896], [7.462, 7.77, 10.562], [0.792, 1.784, 12.062], [6.807, 3.829, 9.891], [5.941, 7.931, 12.725], [3.89, 1.062, 5.554], [5.192, 7.603, 6.342], [6.114, 1.014, 11.026], [0.835, 4.794, 10.235], [3.149, 5.909, 9.485], [1.535, 6.108, 9.562], [2.062, 2.992, 5.907], [9.553, 6.292, 6.316], [6.739, 4.906, 8.715], [4.602, 10.347, 6.351], [10.162, 10.208, 6.784], [0.714, 2.523, 8.094], [4.682, 3.587, 5.47], [3.867, 2.398, 7.813], [8.107, 10.077, 13.187], [2.338, 1.677, 12.475], [0.279, 1.008, 5.986], [8.908, 2.296, 9.332], [8.46, 8.653, 9.645], [3.622, 2.554, 6.193], [1.173, 7.34, 10.586], [4.926, 1.372, 12.09], [6.049, 8.33, 11.204], [6.201, 0.14, 6.519], [4.479, 6.776, 9.186], [0.794, 7.331, 12.186], [0.649, 1.564, 10.472], [4.22, 1.172, 8.838], [3.284, 0.819, 10.15], [7.399, 4.626, 5.582], [4.439, 8.884, 5.644], [8.222, 4.952, 8.029], [5.248, 6.187, 5.547], [5.674, 1.428, 9.5], [1.017, 6.368, 8.023], [5.783, 4.693, 5.965], [9.318, 7.638, 8.652], [0.087, 5.9, 12.483], [10.458, 4.555, 11.602], [3.24, 9.813, 12.513], [3.456, 0.763, 11.784], [10.375, 0.632, 12.696], [8.778, 4.847, 6.482], [6.218, 9.933, 11.051], [7.301, 9.563, 7.022], [8.658, 9.953, 6.243], [0.44, 3.297, 12.488], [2.172, 7.489, 13.054], [10.303, 7.266, 7.407], [7.436, 1.865, 11.43], [10.142, 0.188, 8.338], [4.367, 7.405, 7.712], [8.058, 3.036, 10.489], [7.586, 9.566, 8.624], [0.325, 8.695, 6.754], [10.347, 1.604, 9.105], [0.586, 2.57, 6.479], [8.934, 4.168, 11.235], [6.732, 8.081, 6.619], [9.212, 9.666, 10.696], [4.703, 7.919, 10.343], [8.759, 9.416, 21.516], [5.26, 6.693, 21.715], [1.76, 8.167, 23.101], [8.778, 0.181, 18.09], [3.502, 1.772, 23.524], [0.006, 0.331, 21.994], [5.253, 4.164, 21.518], [0.006, 5.58, 22.002], [10.469, 8.06, 19.414], [5.262, 8.167, 23.105], [5.132, 7.885, 17.826], [1.844, 2.2, 17.774], [7.008, 0.329, 22.002], [4.112, 0.291, 15.772], [7.005, 1.769, 23.53], [7.066, 5.335, 19.801], [0.01, 9.462, 23.468], [1.758, 6.693, 21.713], [8.388, 8.154, 17.577], [8.771, 4.074, 19.365], [1.756, 1.443, 21.709], [3.67, 3.338, 15.91], [8.754, 2.916, 23.106], [1.815, 9.226, 19.391], [7.075, 2.755, 19.698], [6.814, 6.818, 15.847], [7.067, 1.263, 18.319], [1.712, 5.217, 18.038], [1.754, 2.915, 23.102], [7.013, 9.463, 23.478], [2.001, 7.815, 17.631], [8.819, 5.559, 17.907], [3.509, 7.023, 23.524], [7.181, 4.455, 15.496], [3.791, 2.779, 19.114], [5.409, 3.972, 19.394], [0.015, 1.302, 18.2], [3.577, 6.532, 18.178], [0.006, 1.768, 23.526], [3.507, 5.58, 22.0], [8.758, 6.694, 21.714], [3.908, 1.735, 17.254], [1.926, 3.732, 19.354], [8.756, 1.446, 21.712], [0.116, 6.481, 18.182], [5.272, 0.318, 18.076], [3.512, 9.465, 23.476], [0.011, 7.021, 23.529], [0.017, 2.849, 19.493], [8.676, 9.16, 19.441], [5.265, 9.414, 21.52], [5.258, 1.442, 21.716], [6.972, 8.03, 19.58], [8.76, 8.167, 23.102], [7.007, 5.578, 22.003], [10.427, 5.345, 19.899], [3.441, 7.956, 19.693], [3.507, 0.329, 21.999], [6.997, 4.211, 23.479], [1.764, 9.414, 21.515], [10.336, 7.727, 16.396], [5.254, 2.917, 23.104], [8.612, 2.764, 17.611], [0.135, 0.133, 19.871], [5.123, 9.236, 19.401], [8.748, 4.166, 21.521], [7.011, 7.019, 23.53], [1.754, 4.164, 21.519], [6.905, 6.699, 18.005], [10.499, 4.211, 23.475], [3.502, 4.214, 23.476], [7.005, 0.003, 19.92], [6.094, 9.436, 15.106], [8.899, 9.407, 15.6], [1.243, 8.859, 16.368], [7.638, 10.345, 14.842], [6.508, 5.586, 15.19], [5.314, 5.35, 17.936], [3.388, 5.835, 16.093], [4.084, 8.558, 14.701], [1.705, 9.396, 14.82], [5.546, 5.779, 14.278], [5.841, 2.746, 17.41], [3.579, 4.605, 15.916], [7.314, 2.978, 16.266], [5.712, 7.577, 14.383], [1.14, 10.166, 17.563], [3.384, 10.478, 19.809], [9.131, 8.434, 16.439], [3.549, 5.224, 19.841], [4.761, 9.737, 15.268], [7.383, 1.33, 15.748]]}, "structure_after_r2SCAN": {"cell_angstrom": [10.5, 10.5, 29.0], "elements": "O Si O O Si O O O Si O O O Si Si O O Si O O Si Si Si O O O O O O O Si Si O O Si O Si Si O Si O O O O O O O Si O O Si O Si O Si O Si O O O Si O O O Si O O Si Si O O O O O O Hf O O Hf O Hf O Hf O O Hf O O O O O O Hf O O Hf Hf O O Hf O Hf O O O O O O Hf Hf Hf O Hf O Hf Hf O Hf O O O O Hf O O O Hf Hf O O Hf O O O Hf O O Hf O O O Hf O O O O O Al Al B O O O O O O B Al Al O O B O B O", "tags": "11101001111001111000000001101101110011010000100011111010011010010000101122212222121121212211212111112211211111222112112211221221122212111222122111111111111111111111", "positions_angstrom": [[10.411, 8.456, 12.616], [9.504, 9.765, 12.258], [5.937, 6.112, 9.34], [5.727, 4.44, 7.558], [2.882, 8.659, 13.564], [9.86, 3.636, 6.158], [4.069, 10.345, 7.896], [7.494, 7.762, 10.518], [0.808, 1.721, 12.059], [6.817, 3.827, 9.893], [6.018, 7.723, 12.632], [3.89, 1.062, 5.554], [5.192, 7.603, 6.342], [6.119, 0.978, 11.026], [0.86, 4.737, 10.219], [3.162, 5.882, 9.479], [1.547, 6.057, 9.532], [2.062, 2.992, 5.907], [9.553, 6.292, 6.316], [6.739, 4.906, 8.715], [4.602, 10.347, 6.351], [10.162, 10.208, 6.784], [0.714, 2.523, 8.094], [4.682, 3.587, 5.47], [3.867, 2.398, 7.813], [8.139, 9.895, 13.063], [2.338, 1.528, 12.502], [0.279, 1.008, 5.986], [8.906, 2.285, 9.332], [8.482, 8.657, 9.616], [3.622, 2.554, 6.193], [1.148, 7.294, 10.522], [4.931, 1.349, 12.086], [6.08, 8.283, 11.163], [6.201, 0.14, 6.519], [4.479, 6.776, 9.186], [0.838, 7.251, 12.117], [0.655, 1.538, 10.471], [4.22, 1.172, 8.838], [3.284, 0.809, 10.146], [7.399, 4.626, 5.582], [4.439, 8.884, 5.644], [8.222, 4.952, 8.029], [5.248, 6.187, 5.547], [5.681, 1.389, 9.501], [1.017, 6.368, 8.023], [5.783, 4.693, 5.965], [9.318, 7.638, 8.652], [0.109, 5.844, 12.463], [10.489, 4.49, 11.587], [3.365, 9.698, 12.428], [3.488, 0.692, 11.767], [10.362, 0.591, 12.697], [8.778, 4.847, 6.482], [6.216, 9.895, 11.095], [7.301, 9.563, 7.022], [8.658, 9.953, 6.243], [0.507, 3.249, 12.488], [2.277, 7.325, 12.888], [10.303, 7.266, 7.407], [7.439, 1.831, 11.424], [10.142, 0.188, 8.338], [4.367, 7.405, 7.712], [8.052, 3.014, 10.491], [7.586, 9.566, 8.624], [0.325, 8.695, 6.754], [10.347, 1.604, 9.105], [0.586, 2.57, 6.479], [8.96, 4.104, 11.262], [6.732, 8.081, 6.619], [9.291, 9.634, 10.643], [4.707, 7.93, 10.322], [8.989, 8.949, 21.248], [5.49, 6.226, 21.447], [1.991, 7.701, 22.833], [9.019, -0.206, 17.843], [3.732, 1.305, 23.257], [0.236, -0.136, 21.727], [5.483, 3.697, 21.251], [0.237, 5.113, 21.734], [10.68, 7.624, 19.141], [5.492, 7.7, 22.838], [5.358, 7.495, 17.564], [2.066, 1.819, 17.509], [7.238, -0.138, 21.734], [4.311, -0.014, 15.522], [7.236, 1.302, 23.262], [7.292, 4.899, 19.53], [0.24, 8.996, 23.2], [1.988, 6.226, 21.445], [8.566, 7.779, 17.31], [8.993, 3.65, 19.092], [1.986, 0.977, 21.441], [3.9, 3.014, 15.662], [8.984, 2.449, 22.838], [2.041, 8.792, 19.144], [7.303, 2.325, 19.437], [7.012, 6.4, 15.594], [7.28, 0.854, 18.027], [1.951, 4.797, 17.752], [1.984, 2.448, 22.834], [7.243, 8.996, 23.21], [2.205, 7.396, 17.378], [9.039, 5.17, 17.648], [3.739, 6.556, 23.257], [7.374, 4.042, 15.159], [4.003, 2.365, 18.877], [5.634, 3.544, 19.121], [0.253, 0.883, 17.952], [3.806, 6.123, 17.925], [0.236, 1.302, 23.258], [3.738, 5.113, 21.732], [8.989, 6.227, 21.446], [4.108, 1.395, 16.992], [2.136, 3.324, 19.087], [8.987, 0.979, 21.445], [0.353, 6.056, 17.906], [5.465, -0.049, 17.837], [3.742, 8.999, 23.208], [0.241, 6.554, 23.261], [0.234, 2.416, 19.238], [8.894, 8.744, 19.172], [5.495, 8.947, 21.252], [5.488, 0.975, 21.448], [7.201, 7.592, 19.334], [8.991, 7.7, 22.835], [7.237, 5.112, 21.735], [10.683, 4.899, 19.615], [3.672, 7.526, 19.431], [3.737, -0.137, 21.731], [7.227, 3.745, 23.212], [1.994, 8.948, 21.247], [10.532, 7.346, 16.151], [5.484, 2.45, 22.836], [8.813, 2.413, 17.344], [0.364, -0.301, 19.619], [5.354, 8.833, 19.126], [8.978, 3.699, 21.254], [7.241, 6.552, 23.262], [1.984, 3.697, 21.251], [7.132, 6.288, 17.754], [10.729, 3.744, 23.208], [3.733, 3.748, 23.209], [7.226, -0.435, 19.631], [6.249, 9.026, 15.04], [9.085, 9.024, 15.348], [1.438, 8.472, 16.156], [7.756, 9.962, 14.732], [6.699, 5.184, 14.9], [5.532, 4.955, 17.679], [3.618, 5.512, 15.824], [4.215, 8.248, 14.533], [1.861, 9.178, 14.674], [5.7, 5.419, 14.034], [6.042, 2.403, 17.186], [3.807, 4.279, 15.637], [7.511, 2.619, 16.027], [5.849, 7.213, 14.243], [1.381, 9.757, 17.356], [3.602, 10.044, 19.561], [9.323, 8.047, 16.182], [3.771, 4.796, 19.579], [4.927, 9.381, 15.099], [7.518, 0.919, 15.669]]}, "run_times": ["melt and quench of 2 cells with the learned potential PET-MAD, 64 runs (164 atoms): 2,103 to 6,297 s each on 4 vCPUs (AMD EPYC, Intel Xeon).", "r²SCAN relaxation, 128 runs (164 atoms): 118 to 925 s each on 16 vCPUs (AMD EPYC, Intel Xeon).", "HSE06 single point, 4 runs (164 atoms): 369 to 558 s each on 16 vCPUs (AMD EPYC)."]}